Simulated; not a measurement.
{"formula": "ZrCuGeAs", "space_group": "P4/nmm", "property": "orbital make-up of the electronic states", "method": {"name": "r²SCAN, with Löwdin's projections of the states", "program": "our DFT code", "known_error": "In our tests on 61 crystals, our DFT code and VASP agreed within 0.05 eV on a centre and 1 point on a share nine times in ten, but another choice of orbitals often changes a share by 10 to 60% of itself, and typically moves a centre by 0.1 eV, or by 0.3 for an early metal's d and 0.7 for a metal's p."}, "notes": ["Our DFT code projects the states on free atoms' orbitals, made orthogonal by Löwdin's method, and our own script averages over energy, so counts and shares are approximate.", "A shell's centre is the mean energy of the middle 80% of its filled states, over all its element's atoms, and its marks are the means around their 10% and 90% points. Its count includes its share of the bonds, so a formally empty shell has one too.", "Energies are from the Fermi level, and states are counted down to −12 eV, or −17 for Zr 4d, Ge 4s, Ge 4p, As 4s and As 4p. A shell may have gaps between its marks, so its centre is a mean and needn't be a level. Weight in a distant band can pull a mark far out, and the centre too.", "Densities of states are of both spins, and are converged to about 5%, except beside narrow peaks and in dips. Those at the Fermi level are averaged over about 0.1 eV, so beside a steep edge they take in its tail.", "The rest of the states lies in shells that aren't named, such as most elements' outer s, or in no orbital, as between the atoms. Most metals' empty p shells aren't projected on, so their neighbours' counts and shares take in part of that weight.", "The remaining notes are on the crystal's structure and ground state.", "A crystal with this formula and space group has been made, but this one began from another, predicted structure, and needn't have the same arrangement of atoms."], "values": {"filled_shells": {"Zr 4d": {"electrons_per_atom": 3.2, "centre_eV": -2.74, "lower_mark_eV": -7.7, "upper_mark_eV": -0.6}, "Cu 3d": {"electrons_per_atom": 9.7, "centre_eV": -3.54, "lower_mark_eV": -4.7, "upper_mark_eV": -2.2}, "Ge 4s": {"electrons_per_atom": 1.4, "centre_eV": -9.23, "lower_mark_eV": -10.6, "upper_mark_eV": -4.3}, "Ge 4p": {"electrons_per_atom": 3.2, "centre_eV": -3.34, "lower_mark_eV": -5.9, "upper_mark_eV": -0.8}, "As 4s": {"electrons_per_atom": 1.7, "centre_eV": -11.36, "lower_mark_eV": -14.1, "upper_mark_eV": -5.0}, "As 4p": {"electrons_per_atom": 3.3, "centre_eV": -4.11, "lower_mark_eV": -8.6, "upper_mark_eV": -1.6}}, "states_at_the_fermi_level_per_eV_per_atom": 0.25, "mean_states_per_eV_per_atom_in_ranges_from_the_fermi_level": {"−1.5 to 0 eV": 0.42, "−0.3 to 0 eV": 0.26, "0 to 0.3 eV": 0.23, "0 to 1.5 eV": 0.29}, "shares_at_the_fermi_level_percent": {"Zr 4d": 38, "Ge 4p": 24, "As 4p": 19, "Cu 3d": 8, "As 4s": 5, "Ge 4s": 1, "the rest": 6}, "states_at_the_fermi_level_per_eV_per_atom_of_its_element": {"Zr 4d": 0.38, "Cu 3d": 0.075, "Ge 4s": 0.007, "Ge 4p": 0.24, "As 4s": 0.052, "As 4p": 0.19}}, "structure": {"origin_choice": 2, "cell": {"a": 3.836, "c": 9.063}, "sites": [["Zr", "2c", 0.25, 0.25, 0.2651], ["Cu", "2a", 0.75, 0.25, 0], ["Ge", "2c", 0.25, 0.25, 0.8305], ["As", "2b", 0.75, 0.25, 0.5]], "relaxed_in": "r²SCAN", "starting_structure": "a calculated one from the Open Quantum Materials Database"}, "ground_state": {"method": "r²SCAN", "program": "our DFT code", "energy_above_hull_meV_per_atom": 76, "magnetic_order": "none"}, "notes_on_the_results": {"notes": ["Within 1.5 eV of the Fermi level the density of states, per eV and atom and averaged over about 0.1 eV, is highest (0.62) at −0.85 eV. Within 1.5 eV of the Fermi level it is lowest (0.21) at +0.35 eV.", "The remaining notes are on the crystal's structure and ground state.", "Another structure of this formula, one from the Materials Project in space group P4/nmm too but with its atoms arranged differently, lies 73 meV per atom below the crystal."]}, "run_times": {"this_property": ["Our DFT code, r²SCAN single point with density of states (8 atoms, 324 k-points, 2,312-point k-mesh for the density of states): 13 s on 16 vCPUs (AMD EPYC)."]}}